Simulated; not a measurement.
{"formula": "YScS2", "space_group": "R3m", "property": "optical response and colour of a metal", "method": {"name": "r²SCAN", "program": "dft", "known_error": "In our tests on 21 metals, its reflectance near 633 nm missed the measured one by 4 percentage points in the median, but by 19 to 28 in copper, TiN and AuAl₂, and in an earlier test by 38 in VN."}, "notes": ["The spectrum is that of independent particles, without local fields or spin–orbit coupling. The free electrons' damping isn't calculated, but taken as 0.1 eV. The transitions between bands are smeared by 0.1 eV, and their lifetimes, which would smooth peaks and dips, are left out.", "A reflectance is a flat surface's at normal incidence, and the colour is that of its mirror reflection in daylight. They and ε are means over polarisations. The film is free-standing and has that mean ε, and the sunlight is AM1.5G. The sphere is far smaller than the wavelength, and a value for a range is a mean over photon energy. The dip is the lowest clear local minimum from 390 to 750 nm, and its place is only rough.", "The lowest plasmon is taken as the first energy at which ε₁ rises through zero with an ε₂ under 2, or under 5 if that zero is sharp. The strongest peak of energy loss can lie far higher. Over 8 eV ε₁ often grazes zero, so the plasmon can be many eV wide, and another zero could have counted. Its energy hasn't been tested against measurement."], "caution": "The crystal's structure or ground state is in some doubt; see the notes after the results.", "values": {"unscreened_plasma_energy_of_free_electrons_eV": 1.84, "least_unscreened_plasma_energy_over_polarisations_eV": 1.44, "polarisation_of_plasmon_and_onset": "across c", "lowest_plasmon_eV": 18.63, "interband_onset_eV": null, "reflectance_percent": {"450 nm": 20, "550 nm": 50, "633 nm": 63, "650 nm": 65}, "permittivity_at_633_nm": {"ε1": -6.9, "ε2": 6.8}, "dip_in_reflectance": {"wavelength_nm": 410, "reflectance_percent": 11}, "interband_ε2": {"0.5 eV": 32, "0.75 eV": 53, "1 eV": 37, "1.25 eV": 34, "1.5 eV": 23, "2 eV": 6.3, "3 eV": 1.8, "5 eV": 5.9}, "plasmonic_quality_−ε1/ε2_at_633_nm": 1.0, "colour_CIELAB": {"L*": 76, "a*": 2, "b*": 37, "C*": 37}, "sunlight_absorbed_by_an_opaque_piece_percent": 45, "daylight_through_a_10_nm_film_percent": 62, "width_of_hyperbolic_range_eV": 0.0, "absorption_of_a_small_sphere_in_water_um2_per_um3": {"400 to 700 nm": 36, "700 to 1350 nm": 5.6}, "mean_interband_ε2_from_800_to_2500_nm": 38}, "structure": {"cell": {"a": 3.728, "c": 19.581}, "sites": [["Y", "3a", 0, 0, 0], ["Sc", "3a", 0, 0, 0.178], ["S", "3a", 0, 0, 0.5808], ["S", "3a", 0, 0, 0.7615]], "relaxed_in": "r²SCAN", "starting_structure": "a calculated one from the Alexandria database"}, "ground_state": {"method": "r²SCAN", "program": "dft", "energy_above_hull_meV_per_atom": 31, "magnetic_order": "none"}, "notes_on_the_results": {"notes": ["The free electrons' plasma energy is 1.84 eV (2.0 across c and 1.4 along c). The plasmon is given for light polarised across c, where the crystal conducts best. That polarisation's ε₁ first rises through zero at 0.26 eV, but with an ε₂ of 28 that is too damped to count as a plasmon. The lowest zero that is sharp, or has little loss, is the plasmon at 18.63 eV. By axis, the lowest plasmons are: none under 8 eV (a zero at 0.26 eV is too damped) across c and 2.90 eV (a zero at 0.19 eV is too damped) along c.", "Up to 8 eV, the mean ε₂ of the transitions between bands has local peaks of 53 at 0.8 eV and 8.1 at 7.5 eV. For light polarised across c, the ε₂ of the transitions between bands is already over 1 at 0.3 eV, the lowest energy that is looked at, so no onset is given. A clear window, in which it stays under 1 just above the plasmon, is looked for only where the plasmon lies under 5 eV.", "At 633 nm, depending on the polarisation, it reflects 60% across c and 69% along c, a contrast of 8 points by the unrounded values.", "Between 0.5 and 5 eV, a small sphere of it in water absorbs with its most prominent peak at 2.53 eV, where its cross-section for each volume is 53 μm² per μm³ and ε is −2.8 + 3.1i for the polarisation that absorbs most. The sphere's plasmon needs ε₁ near −3.5 and a small ε₂.", "From 0.87 eV to 1.33 eV, ε₁ is negative for one polarisation and positive for another, and that is the widest of several such stretches. But to count as hyperbolic it has to be larger in size than ε₂ in both, and no such range is 0.05 eV wide. Within that stretch it comes nearest at 1.25 eV, where ε is −9.3 + 27i across c and 17 + 48i along c.", "The remaining notes are on the crystal's structure and ground state.", "Another structure of this formula, one from the Materials Project in space group R-3m, lies 9 meV per atom below the crystal."]}, "run_times": {"this_property": ["r²SCAN single point with independent-particle optics (4 atoms, 864 k-points, 52 bands, k·p interpolation between the k-points): 35 s on 4 vCPUs (AMD EPYC)."]}}